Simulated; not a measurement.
{"formula": "CaIrF6·2H2O", "space_group": "P2_1/c", "property": "a calculation that gave no result", "of": {"calculation": "magnetocrystalline anisotropy", "settings": {"functional": "r2SCAN", "self-consistent": false}}, "method": {"name": "magnetocrystalline anisotropy, for the crystal as relaxed in r²SCAN", "program": "dft"}, "notes": ["The remaining notes are on the crystal's structure and ground state.", "The magnetic orders were compared without spin–orbit coupling, which is strong on Ir, and can change which is lowest.", "r²SCAN can choose the wrong magnetic order, or give one to a crystal that really has none."], "caution": "The crystal's structure or ground state is in some doubt; see the notes after the results.", "structure": {"cell": {"a": 5.871, "b": 9.421, "c": 11.571, "beta": 110.61}, "sites": [["Ca", "4e", 0.2191, 0.1783, 0.0496], ["Ir", "4e", 0.1355, 0.5395, 0.2322], ["O", "4e", 0.1997, 0.5812, 0.584], ["O", "4e", 0.4613, 0.7054, 0.0097], ["H", "4e", 0.2267, 0.5946, 0.6716], ["H", "4e", 0.3115, 0.6464, 0.5651], ["H", "4e", 0.3465, 0.65, 0.9426], ["H", "4e", 0.5115, 0.6445, 0.0816], ["F", "4e", 0.0011, 0.6707, 0.3193], ["F", "4e", 0.0024, 0.6475, 0.0835], ["F", "4e", 0.1826, 0.5585, 0.8132], ["F", "4e", 0.2715, 0.0663, 0.8833], ["F", "4e", 0.2758, 0.0943, 0.6518], ["F", "4e", 0.4469, 0.6462, 0.2757]], "relaxed_in": "r²SCAN", "starting_structure": "a measured one from the Crystallography Open Database"}, "ground_state": {"method": "r²SCAN", "program": "dft", "energy_above_hull_meV_per_atom": 95, "magnetic_order": "antiferromagnetic", "kind_of_order_is_decided_in_this_method": false}, "notes_on_the_results": {"notes": ["The anisotropy is not settled, since second variation couldn't be solved, and self-consistent runs alone aren't made for an order of so low a symmetry. The finest k-mesh has 36 points, with a smearing of 0.05 eV.", "The remaining notes are on the crystal's structure and ground state.", "The magnetic order is undecided, since the lowest states are too close to rank with confidence.", "Without a U, the gap in r²SCAN of a compound with moments on an open d shell can be several times too narrow."]}, "run_times": {"this_calculation": ["r²SCAN single point with force-theorem magnetic anisotropy, stopped by an error (56 atoms, 36 k-points, spin-polarised): 5.8 min on 16 vCPUs (AMD EPYC).", "r²SCAN single point (56 atoms, 36 k-points, spin-polarised): 3.4 min on 16 vCPUs (AMD EPYC).", "pymatgen, Ewald sums of magnetic dipoles: 1 s on 4 vCPUs (AMD EPYC).", "Together these used 2.5 vCPU-hours."]}}